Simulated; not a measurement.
{"formula": "PdTe", "space_group": "Imm2", "property": "optical response and colour of a metal", "method": {"name": "r²SCAN", "program": "dft", "known_error": "In our tests on 21 metals, its reflectance near 633 nm missed the measured one by 4 percentage points in the median, but by 19 to 28 in copper, TiN and AuAl₂, and in an earlier test by 38 in VN."}, "notes": ["The spectrum is that of independent particles, without local fields or spin–orbit coupling. The free electrons' damping isn't calculated, but taken as 0.1 eV. The transitions between bands are smeared by 0.1 eV, and their lifetimes, which would smooth peaks and dips, are left out.", "A reflectance is a flat surface's at normal incidence, and the colour is that of its mirror reflection in daylight. They and ε are means over polarisations. The film is free-standing and has that mean ε, and the sunlight is AM1.5G. The sphere is far smaller than the wavelength, and a value for a range is a mean over photon energy.", "The lowest plasmon is taken as the first energy at which ε₁ rises through zero with an ε₂ under 2, or under 5 if that zero is sharp. The strongest peak of energy loss can lie far higher. Over 8 eV ε₁ often grazes zero, so the plasmon can be many eV wide, and another zero could have counted. Its energy hasn't been tested against measurement."], "values": {"unscreened_plasma_energy_of_free_electrons_eV": 3.87, "least_unscreened_plasma_energy_over_polarisations_eV": 2.81, "polarisation_of_plasmon_and_onset": "along a", "lowest_plasmon_eV": 15.83, "interband_onset_eV": null, "reflectance_percent": {"450 nm": 55, "550 nm": 66, "633 nm": 72, "650 nm": 72}, "permittivity_at_633_nm": {"ε1": -14, "ε2": 14}, "interband_ε2": {"0.5 eV": 77, "0.75 eV": 64, "1 eV": 55, "1.25 eV": 35, "1.5 eV": 27, "2 eV": 13, "3 eV": 5.2, "5 eV": 6.3}, "plasmonic_quality_−ε1/ε2_at_633_nm": 1.0, "colour_CIELAB": {"L*": 85, "a*": 0, "b*": 11, "C*": 11}, "sunlight_absorbed_by_an_opaque_piece_percent": 33, "daylight_through_a_10_nm_film_percent": 36, "width_of_hyperbolic_range_eV": 0.0, "absorption_of_a_small_sphere_in_water_um2_per_um3": {"400 to 700 nm": 31, "700 to 1350 nm": 3.8}, "mean_interband_ε2_from_800_to_2500_nm": 51}, "structure": {"cell": {"a": 3.932, "b": 12.016, "c": 5.947}, "sites": [["Pd", "2a", 0, 0, 0], ["Pd", "4d", 0, 0.1694, 0.318], ["Te", "2b", 0, 0.5, 0.8137], ["Te", "4d", 0, 0.1832, 0.7687]], "relaxed_in": "r²SCAN", "starting_structure": "a calculated one from the Alexandria database"}, "ground_state": {"method": "r²SCAN", "program": "dft", "energy_above_hull_meV_per_atom": 84, "magnetic_order": "none"}, "notes_on_the_results": {"notes": ["The free electrons' plasma energy is 3.87 eV (4.6 along a, 2.8 along b and 4.0 along c). The plasmon is given for light polarised along a, where the crystal conducts best. That polarisation's ε₁ first rises through zero at 3.35 eV, but with an ε₂ of 4.3 that is too damped to count as a plasmon. With such a loss a zero counts only if its width is under a fifth of its energy, and this one's width is 1.30 eV. The lowest zero that is sharp, or has little loss, is the plasmon at 15.83 eV.", "Up to 8 eV, the mean ε₂ of the transitions between bands has a local peak of 7.8 at 4.3 eV. For light polarised along a, the ε₂ of the transitions between bands is already over 1 at 0.3 eV, the lowest energy that is looked at, so no onset is given. A clear window, in which it stays under 1 just above the plasmon, is looked for only where the plasmon lies under 5 eV.", "At 633 nm, depending on the polarisation, it reflects 73% along a, 74% along b and 69% along c, a contrast of 5 points.", "Between 0.5 and 5 eV, a small sphere of it in water absorbs with its most prominent peak at 3.04 eV, where its cross-section for each volume is 61 μm² per μm³ and ε is −2.5 + 4.6i for the polarisation that absorbs most. By 5 eV that cross-section has risen further, to 73. The sphere's plasmon needs ε₁ near −3.5 and a small ε₂.", "From 6.68 eV to 7.84 eV, ε₁ is negative for one polarisation and positive for another, and that is the widest of several such stretches. But to count as hyperbolic it has to be larger in size than ε₂ in both, and no such range is 0.05 eV wide. Within that stretch it comes nearest at 7.56 eV, where ε is −0.53 + 3.0i along a, 0.03 + 3.4i along b and 0.53 + 3.0i along c.", "The remaining notes are on the crystal's structure and ground state.", "Another structure of this formula, a measured one (COD 1538227) in space group P6_3/mmc, lies 61 meV per atom below the crystal."]}, "run_times": {"this_property": ["r²SCAN single point with independent-particle optics (6 atoms, 432 k-points, 108 bands, k·p interpolation between the k-points): 1.8 min on 4 vCPUs (AMD EPYC)."]}}